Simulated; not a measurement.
{"material": "amorphous SiO₂/largely crystalline HfO₂ with an oxide layer of 75% Mg and 25% Ga", "family": "dipole layers between amorphous silica and largely crystalline hafnia", "design": {"dopant": "Ga", "codopant": "Mg", "share": 75}, "added_cations_1e14_per_cm2": {"Ga": 1.81, "Mg": 5.44}, "method": "Learned potentials made this structure. NEP89 quenched the two films, and PET-MAD relaxed them, and then, with every mass set to 25 u, melted the middle of the stack at 5000 K, held it at 3200 K for 4.5 ps, cooled it to 1400 K in 9 ps and then to 100 K, and relaxed it. r²SCAN at 500 eV (PAW, Γ point, dipole correction) then relaxed it for up to 12 steps, towards 0.12 eV/Å. Atoms tagged 0 stayed where the potentials put them, and those tagged 2 moved as one body. The undoped stacks' and crystalline oxides' values were calculated beforehand in the DFT code, with the same PAW files. A threshold shift is the vacuum step of a blank, which is the same stack with a layer of HfO₂, less this stack's.", "check_against_measurements": "This method missed its check: for six elements, differences between mean shifts were 0.32 V off, where 0.25 was allowed and predicting no change gives 0.44. That supports a large change's direction, and not its size. The other quantities are unchecked. No measured shift was compared for Ga.", "limits": "There is no silicon channel, gate metal or fixed charge, and the layer was put at the interface by hand. The potentials have no explicit long-range electrostatics. PET-MAD's energies favour large dipoles more than r²SCAN's do, so it probably exaggerates differences between layers. The slab's free faces can set its gap. The melt's height is fixed by an assumed volume for each oxide, which the added thickness mostly repeats.", "note": "This is one small glass. Its step scatters from glass to glass by 0.6 to 1.2 V, depending on the layer, so only the mean of many is a prediction. A state's shares are as the DFT code divides it among the atoms, and another division would give other shares.", "zero_of_the_shifts": "The blank only adds HfO₂ to HfO₂, which should shift nothing, yet its vacuum step lies 0.26 ± 0.05 V from that of the stack with no layer, for an unknown cause. So the zero of these shifts is unsure by about that much, and those from the blank were mostly more negative than the measured ones. This layer's mean shift is negative from the blank and positive from the stack with no layer, so the calculation doesn't show which way it moves a threshold.", "threshold_shift_of_all_cells_V": {"mean": -0.257, "standard_error": 0.077, "cells": 128, "mean_from_the_stack_with_no_layer": 0.007}, "r2SCAN": {"vacuum_step_hafnia_less_silica_eV": -2.308, "slab_gap_eV": 2.748, "highest_filled_state_shares": {"O": 0.94, "Si": 0.04, "Hf": 0.0, "Mg": 0.01, "Ga": 0.0}, "lowest_empty_state_shares": {"O": 0.39, "Si": 0.01, "Hf": 0.59, "Mg": 0.0, "Ga": 0.0}, "threshold_shift_V": 0.45, "largest_force_left_eV_per_angstrom": 0.801, "dopants": {"Ga": {"effective_coordination_number": 4.03, "oxygen_bond_angstrom": 1.87, "share_of_its_oxygens_on_Si": 0.25, "share_of_its_oxygens_on_Hf": 0.75}, "Mg": {"effective_coordination_number": 4.5, "oxygen_bond_angstrom": 2.047, "share_of_its_oxygens_on_Si": 0.35, "share_of_its_oxygens_on_Hf": 0.81}}, "Si_O_Si_bridges": 41, "oxygens_on_one_Si": 14, "O_O_bonds": 0}, "structure_from_the_learned_potentials": {"cell_angstrom": [10.5, 10.5, 28.0], "elements": "O O Si O Si O O O O O Si Si O O O O O O O Si O O Si O O O O O Si O O O O Si O Si O Si O O Si O O O Si O O O Si O Si Si Si Si Si O O O O O O O O O Si Si Si Si O Si O Si Hf O O O Hf Hf O O O O O O Hf Hf O O O O O O O O O O O O O O O Hf Hf O O Hf Hf O O Hf Hf O O O Hf O O Hf Hf Hf O Hf O O O O O Hf O O Hf Hf O Hf O O O O Hf Hf O O Hf Hf Mg Mg O Ga O Mg O Mg O Mg O O Mg O O O Ga", "tags": "00010011011110000011101100110101000001010110010010111111110011111000000011221221212122212111122122222211211112222122112211212112221121111212111211111111111111111", "positions_angstrom": [[3.497, 2.172, 6.154], [4.709, 10.22, 8.481], [0.591, 2.062, 8.516], [7.358, 2.507, 9.344], [2.102, 1.363, 6.164], [1.678, 7.81, 5.057], [1.019, 2.017, 10.07], [1.885, 9.514, 17.054], [9.574, 1.588, 8.173], [8.776, 0.389, 10.306], [6.002, 3.396, 9.167], [10.473, 5.231, 11.258], [5.36, 3.794, 10.606], [1.025, 2.388, 5.499], [9.637, 4.157, 6.247], [4.038, 8.484, 5.709], [7.383, 0.137, 8.124], [5.687, 0.768, 6.314], [4.602, 8.581, 10.411], [4.858, 4.883, 11.78], [10.421, 5.804, 9.749], [10.448, 8.305, 8.79], [4.223, 10.094, 9.995], [9.182, 4.223, 11.451], [1.365, 6.654, 7.437], [8.922, 6.267, 7.868], [8.486, 7.511, 10.34], [2.318, 7.589, 9.687], [2.509, 8.99, 5.815], [9.115, 9.186, 12.403], [2.26, 10.498, 5.289], [4.988, 0.676, 10.914], [4.19, 7.248, 8.085], [8.236, 1.189, 8.992], [9.948, 6.637, 5.522], [6.011, 10.142, 7.456], [7.526, 5.428, 5.828], [3.915, 7.276, 9.733], [5.747, 3.474, 6.229], [3.993, 10.033, 13.031], [4.978, 2.168, 6.769], [10.201, 6.637, 12.144], [2.827, 1.702, 12.112], [4.911, 2.234, 8.412], [9.001, 5.64, 6.376], [7.918, 7.24, 13.132], [5.216, 6.1, 6.189], [1.629, 1.094, 7.713], [1.744, 0.961, 11.06], [0.963, 3.523, 7.876], [1.419, 8.324, 15.95], [9.526, 6.987, 9.163], [0.643, 6.219, 17.898], [4.364, 0.966, 12.394], [8.906, 7.571, 11.918], [4.376, 6.094, 10.747], [6.072, 5.032, 12.877], [9.753, 0.063, 17.485], [6.573, 4.87, 8.282], [2.074, 9.091, 7.367], [8.501, 1.258, 12.706], [5.494, 1.733, 13.222], [0.485, 0.346, 11.874], [2.624, 10.392, 10.223], [9.365, 0.2, 11.792], [6.244, 4.941, 6.675], [4.938, 7.596, 6.717], [1.471, 7.997, 8.362], [6.199, 8.6, 6.989], [1.042, 6.544, 5.838], [1.518, 5.007, 5.554], [0.704, 3.779, 6.274], [2.952, 9.239, 18.808], [4.895, 2.744, 18.316], [6.291, 6.532, 21.128], [9.791, 4.008, 20.938], [6.425, 3.99, 18.828], [8.041, 5.416, 21.42], [8.036, 9.295, 22.874], [8.121, 5.278, 19.258], [6.291, 4.007, 20.936], [8.398, 3.873, 14.347], [2.79, 6.531, 21.13], [0.981, 2.752, 18.841], [4.54, 5.417, 21.42], [1.039, 0.169, 21.406], [8.044, 6.856, 22.94], [8.401, 10.47, 15.256], [9.79, 1.288, 21.12], [0.035, 7.522, 18.619], [6.42, 9.063, 14.338], [10.115, 2.348, 16.48], [7.963, 10.405, 19.379], [4.538, 9.296, 22.878], [4.54, 6.856, 22.943], [1.123, 10.366, 19.286], [6.288, 9.259, 20.925], [4.539, 4.042, 22.889], [9.791, 6.534, 21.118], [4.538, 1.6, 22.935], [9.791, 9.262, 20.923], [6.291, 8.006, 22.511], [3.52, 5.028, 15.021], [4.401, 10.458, 19.257], [2.79, 9.257, 20.924], [9.549, 9.193, 18.873], [8.127, 1.23, 16.859], [2.787, 2.002, 17.176], [9.942, 5.3, 17.18], [1.039, 5.416, 21.419], [9.791, 8.004, 22.505], [1.041, 4.043, 22.891], [1.04, 1.6, 22.937], [6.721, 1.999, 15.575], [2.79, 8.005, 22.511], [2.789, 1.283, 21.119], [7.972, 2.773, 18.255], [4.392, 8.951, 14.618], [9.79, 2.75, 22.518], [6.29, 2.749, 22.517], [7.872, 6.99, 15.786], [8.504, 8.551, 14.73], [8.039, 4.042, 22.893], [4.524, 5.099, 19.341], [2.788, 4.007, 20.935], [3.275, 4.894, 17.069], [10.39, 8.429, 15.466], [4.538, 0.167, 21.404], [1.035, 6.855, 22.94], [6.29, 1.284, 21.122], [10.242, 3.887, 15.247], [2.939, 3.727, 18.636], [8.04, 1.6, 22.939], [4.823, 1.719, 16.518], [1.589, 4.605, 14.805], [6.373, 5.352, 17.355], [1.651, 6.913, 16.817], [1.039, 9.295, 22.877], [0.991, 1.228, 17.618], [8.04, 0.17, 21.405], [7.806, 8.078, 18.327], [4.551, 8.083, 18.293], [6.236, 9.388, 18.771], [2.79, 2.749, 22.514], [1.949, 3.51, 12.901], [9.676, 3.81, 18.904], [0.227, 2.803, 13.646], [9.105, 3.045, 12.785], [1.347, 4.58, 11.54], [6.938, 0.564, 14.052], [4.27, 10.448, 15.842], [6.263, 3.374, 14.137], [1.324, 5.307, 19.067], [4.632, 6.228, 17.659], [4.581, 3.385, 15.288], [4.716, 6.709, 15.085], [6.547, 6.428, 14.241], [2.49, 8.271, 14.784], [3.681, 4.502, 12.871], [6.363, 0.326, 17.433], [7.972, 6.324, 17.547]]}, "structure_after_r2SCAN": {"cell_angstrom": [10.5, 10.5, 28.0], "elements": "O O Si O Si O O O O O Si Si O O O O O O O Si O O Si O O O O O Si O O O O Si O Si O Si O O Si O O O Si O O O Si O Si Si Si Si Si O O O O O O O O O Si Si Si Si O Si O Si Hf O O O Hf Hf O O O O O O Hf Hf O O O O O O O O O O O O O O O Hf Hf O O Hf Hf O O Hf Hf O O O Hf O O Hf Hf Hf O Hf O O O O O Hf O O Hf Hf O Hf O O O O Hf Hf O O Hf Hf Mg Mg O Ga O Mg O Mg O Mg O O Mg O O O Ga", "tags": "00010011011110000011101100110101000001010110010010111111110011111000000011221221212122212111122122222211211112222122112211212112221121111212111211111111111111111", "positions_angstrom": [[3.497, 2.172, 6.154], [4.709, 10.22, 8.481], [0.591, 2.062, 8.516], [7.367, 2.508, 9.346], [2.102, 1.363, 6.164], [1.678, 7.81, 5.057], [1.009, 2.03, 10.07], [1.974, 10.002, 16.838], [9.574, 1.588, 8.173], [8.792, 0.387, 10.303], [6.016, 3.395, 9.14], [10.624, 5.238, 11.164], [5.403, 3.807, 10.584], [1.025, 2.388, 5.499], [9.637, 4.157, 6.247], [4.038, 8.484, 5.709], [7.383, 0.137, 8.124], [5.687, 0.768, 6.314], [4.616, 8.604, 10.424], [4.935, 4.946, 11.698], [10.496, 5.806, 9.667], [10.448, 8.305, 8.79], [4.249, 10.117, 9.995], [9.338, 4.233, 11.398], [1.365, 6.654, 7.437], [8.922, 6.267, 7.868], [8.538, 7.462, 10.365], [2.326, 7.63, 9.692], [2.509, 8.99, 5.815], [9.206, 9.198, 12.374], [2.26, 10.498, 5.289], [5.044, 0.716, 10.869], [4.19, 7.248, 8.085], [8.236, 1.189, 8.992], [9.948, 6.637, 5.522], [6.011, 10.142, 7.456], [7.526, 5.428, 5.828], [3.92, 7.315, 9.714], [5.747, 3.474, 6.229], [3.999, 10.108, 12.94], [4.978, 2.168, 6.769], [10.393, 6.658, 12.061], [2.871, 1.777, 12.052], [4.911, 2.234, 8.412], [9.001, 5.64, 6.376], [8.157, 7.204, 13.167], [5.216, 6.1, 6.189], [1.629, 1.094, 7.713], [1.78, 0.999, 11.042], [0.963, 3.523, 7.876], [1.519, 8.66, 15.952], [9.55, 6.974, 9.147], [0.621, 6.456, 17.804], [4.395, 1.047, 12.323], [9.068, 7.559, 11.904], [4.411, 6.121, 10.684], [6.149, 5.182, 12.778], [9.761, 0.259, 17.361], [6.573, 4.87, 8.282], [2.074, 9.091, 7.367], [8.59, 1.288, 12.696], [5.501, 1.826, 13.167], [0.544, 0.361, 11.871], [2.656, 10.426, 10.221], [9.426, 0.223, 11.768], [6.244, 4.941, 6.675], [4.938, 7.596, 6.717], [1.471, 7.997, 8.362], [6.199, 8.6, 6.989], [1.042, 6.544, 5.838], [1.518, 5.007, 5.554], [0.704, 3.779, 6.274], [2.904, 9.418, 18.632], [4.878, 3.009, 18.169], [6.26, 6.763, 20.971], [9.76, 4.24, 20.781], [6.411, 4.246, 18.66], [8.01, 5.647, 21.263], [8.006, 9.526, 22.717], [8.125, 5.531, 19.087], [6.26, 4.238, 20.779], [8.53, 3.989, 14.234], [2.76, 6.762, 20.972], [1.041, 2.961, 18.713], [4.509, 5.648, 21.263], [1.008, 0.4, 21.249], [8.013, 7.088, 22.783], [8.341, 10.527, 15.244], [9.759, 1.519, 20.963], [-0.589, 7.494, 18.21], [6.49, 9.053, 14.153], [10.136, 2.517, 16.348], [7.96, 10.664, 19.232], [4.507, 9.527, 22.72], [4.51, 7.087, 22.786], [1.066, 10.482, 19.131], [6.257, 9.491, 20.767], [4.508, 4.274, 22.732], [9.76, 6.765, 20.961], [4.508, 1.832, 22.777], [9.76, 9.494, 20.765], [6.26, 8.237, 22.353], [3.6, 5.196, 14.848], [4.292, 10.711, 19.099], [2.76, 9.488, 20.766], [9.464, 9.406, 18.725], [8.173, 1.49, 16.724], [2.812, 2.25, 16.982], [10.409, 5.311, 16.867], [1.009, 5.648, 21.262], [9.76, 8.235, 22.348], [1.01, 4.274, 22.734], [1.009, 1.831, 22.78], [6.804, 2.161, 15.404], [2.76, 8.237, 22.354], [2.759, 1.514, 20.961], [7.984, 3.065, 18.092], [4.482, 9.052, 14.507], [9.76, 2.981, 22.361], [6.259, 2.98, 22.359], [7.978, 7.159, 15.772], [8.622, 8.658, 14.665], [8.008, 4.273, 22.735], [4.468, 5.348, 19.193], [2.758, 4.238, 20.778], [3.166, 5.17, 16.905], [10.51, 8.614, 15.447], [4.508, 0.398, 21.247], [1.005, 7.086, 22.783], [6.259, 1.515, 20.965], [10.362, 4.083, 15.127], [2.957, 3.946, 18.452], [8.009, 1.832, 22.781], [4.854, 1.916, 16.382], [1.69, 4.8, 14.581], [6.291, 5.655, 17.268], [1.783, 7.553, 17.25], [1.008, 9.526, 22.719], [1.014, 1.444, 17.46], [8.009, 0.401, 21.248], [7.59, 8.42, 18.228], [4.56, 8.369, 18.106], [6.142, 9.742, 18.641], [2.759, 2.98, 22.357], [2.05, 3.59, 12.808], [9.749, 4.051, 18.734], [0.386, 2.85, 13.594], [9.268, 3.061, 12.742], [1.516, 4.594, 11.37], [6.954, 0.64, 13.975], [4.461, 10.6, 15.676], [6.358, 3.516, 13.992], [1.213, 5.625, 19.066], [4.535, 6.498, 17.524], [4.716, 3.616, 15.223], [4.783, 6.866, 14.935], [6.607, 6.62, 14.135], [2.599, 8.329, 14.84], [3.786, 4.548, 12.799], [6.352, 0.745, 17.397], [7.834, 6.705, 17.555]]}, "run_times": ["melt and quench of 2 cells with the learned potential PET-MAD, 64 runs (161 atoms): 2,047 to 5,762 s each on 4 vCPUs (AMD EPYC, Intel Xeon).", "r²SCAN relaxation, 128 runs (161 atoms): 95 to 1,109 s each on 16 vCPUs (AMD EPYC, Intel Xeon).", "HSE06 single point, 4 runs (161 atoms): 437 to 727 s each on 16 vCPUs (AMD EPYC, Intel Xeon)."]}